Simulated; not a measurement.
{"formula": "MgZr5Al3", "space_group": "P6_3/mcm", "property": "plasma frequency and Fermi velocity", "method": {"name": "r²SCAN", "program": "The DFT code and BoltzTraP2 26.3.1", "known_error": "In our tests on 28 metals, its plasma frequencies missed the measured ones by 13% in the median and were mostly too high, most of all in the magnets Fe and FeSn, at 1.7 and 2.6 times the measured."}, "notes": ["BoltzTraP2 interpolated the bands from 360 irreducible k-points. The sums over the Fermi surface are at 300 K, without spin–orbit coupling. The plasma frequency is Drude's, unscreened. All electrons are taken to have one mean free path λ, which isn't calculated. Correlations that make electrons heavier are left out."], "structure": {"cell": {"a": 8.473, "c": 5.863}, "sites": [["Mg", "2b", 0, 0, 0], ["Zr", "4d", "1/3", "2/3", 0], ["Zr", "6g", 0.3179, 0, 0.25], ["Al", "6g", 0.6501, 0, 0.25]], "relaxed_in": "r²SCAN", "starting_structure": "a calculated one from the Alexandria database"}, "values": {"plasma_frequency_eV": 3.07, "rms_fermi_velocity_1e5_m_per_s": 3.04, "resistivity_times_mean_free_path_1e-16_ohm_m2": 16.8, "lowest_plasma_frequency_eV": 2.14, "highest_plasma_frequency_eV": 4.36, "resistivity_times_mean_free_path_along_best_axis_1e-16_ohm_m2": 8.55, "resistivity_times_mean_free_path_along_worst_axis_1e-16_ohm_m2": 32.3}, "ground_state": {"method": "r²SCAN", "program": "dft", "energy_above_hull_meV_per_atom": 16, "magnetic_order": "none"}, "notes_on_the_results": {"notes": ["The plasma frequency is 2.14 eV in the ab plane and 4.36 along c, with a root mean square of 3.07. On their own k-mesh, these sums have 0.79 states per eV and atom at the Fermi level.", "The resistivity times λ is 32.3 × 10⁻¹⁶ Ω m² in the ab plane and 8.55 along c, with a harmonic mean of 16.8."]}, "run_times": {"this_property": ["r²SCAN single point with band energies, 7 runs (18 atoms, 175 k-points): from 12 s (bands at 35 k-points) to 35 s (bands at 320 k-points) on 16 vCPUs (AMD EPYC), summing to 2.7 min.", "BoltzTraP2, band interpolation and Boltzmann transport, 4 runs (18 atoms, 10 bands): from 3 s (35 irreducible k-points) to 4 s (360 irreducible k-points) on 4 vCPUs (AMD EPYC), summing to 13 s.", "Together these used 44 vCPU-minutes."]}}